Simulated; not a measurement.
{"formula": "CaV2O4", "space_group": "C222_1", "property": "altermagnetism and spin splitting", "method": {"name": "r²SCAN+U (U = 1 eV on V)", "program": "dft", "known_error": "Its classing of a given order agreed with a second analysis for all 137 antiferromagnets in our tests, so it is as sure as the calculated order and structure."}, "notes": ["The remaining notes are on the crystal's structure and ground state.", "In our tests on oxides, the gap in r²SCAN with a U missed measured ones by 0.5 eV on average, and was about as often too wide as too narrow.", "r²SCAN+U can choose the wrong magnetic order, or give one to a crystal that really has none.", "With a U, an order of the d orbitals can distort a crystal far more than it really does."], "caution": "The crystal's structure or ground state is in some doubt; see the notes after the results.", "structure": {"cell": {"a": 3.031, "b": 9.789, "c": 9.98}, "sites": [["Ca", "4b", 0, 0.1142, 0.25], ["V", "8c", 0.0014, 0.3678, 0.0687], ["O", "4a", 0.9737, 0, 0], ["O", "4b", 0, 0.4363, 0.25], ["O", "8c", 0.0108, 0.2686, 0.8929]], "relaxed_in": "r²SCAN+U (U = 1 eV on V)", "starting_structure": "a calculated one from the Open Quantum Materials Database"}, "values": {"is_altermagnet": false, "largest_spin_moment_within_a_sphere_μB": 1.47, "best_other_order_less_best_altermagnet_meV_per_magnetic_atom": -26}, "measured": ["Measured on CaV2O4 (monoclinic distorted CaFe2O4-type, P21/c): ordered moment 1.01 μB (single crystal, for V, 6 K, single-crystal neutron diffraction).", "Measured on CaV2O4 (low-temperature monoclinic distorted CaFe2O4 type, P21/c): ordered moment 1.3 μB (single crystal, for V, 4.2 K, zero-field 51V NMR).", "Measured on CaV2O4 (antiferromagnetic low-temperature phase, P21/c): ordered moment 1.06 μB (for V, neutron powder diffraction)."], "ground_state": {"method": "r²SCAN+U", "program": "dft", "energy_above_hull_meV_per_atom": 9, "magnetic_order": "antiferromagnetic"}, "notes_on_the_results": {"notes": ["In the calculated order, spins are opposed in all of the V–V pairs at 2.93 Å and in all at 3.03 Å. The real crystal's pattern can be another.", "It isn't an altermagnet, since a translation takes one spin's atoms to the other's, which makes the two spins' bands the same at every k-point. Of the orders that were searched, the best altermagnet lies 26 meV per V higher. That compares the best order of each sort on the structure and k-points of the search's rougher runs, and so leaves out what each gains by relaxing.", "The remaining notes are on the crystal's structure and ground state.", "The crystal's relaxation began in space group Cmcm with 14 atoms in the primitive cell, and didn't keep that symmetry.", "The crystal lies 9 meV per atom above another structure of this formula, one from the Materials Project in space group P2_1/c."]}}